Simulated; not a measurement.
{"property": "binding of a point defect to a dislocation", "host": "GaN", "host_structure": "wurtzite", "dislocation": "threading screw (c-type) dislocation", "burgers_vector": "[0001], 5.18 Å long", "line": "[0001]", "form": "a bonding that the learned potential proposed", "defect": "Ge in place of Ga", "series": ["Substitutes for Ga, and its vacancy, at the threading screw (c-type) dislocation in GaN, by defect", "Ge in place of Ga at the dislocations of GaN, by dislocation"], "definition": "The defect's energy in the perfect crystal less that at its best place found at the core, each over the same cell without it, so that a positive value means attraction. The defect is defined by the atoms added and removed, and may take any shape. The main value has the Fermi level at the middle of each method's own gap, and on each side the charge that HSE06 makes stable there, among those found. The cores' own bands keep their filling.", "cell": "A periodic cell of 672 atoms, 10.4 Å long along the line, has two straight dislocations of opposite sign. Each lies 18 Å from the nearest other, and the cell was strained to cancel its mean stress, except along the line. One dislocation takes the defect.", "method": "Plane-wave PAW DFT in our DFT code, at 0 K, with no vibrations or spin–orbit coupling. Every run has a cutoff of 330 eV (the middle of its fade, and below the program's default for many elements) and Gaussian smearing of 0.01 eV. r²SCAN relaxed the structures, at its own lattice. The values in HSE06 and a dielectric-dependent r²SCAN hybrid (18.4% exact exchange, which is 1/ε∞ in r²SCAN) are single points on those. Each supercell's energy follows our DFT code's search for lower electronic states, magnetic ones included. The reference is a perfect supercell of 672 atoms with the same length along the line. Forces are under 0.02 eV/Å, at the k-point (¼, ¼, ¼). Charged cells have Kumagai and Oba's correction, with r²SCAN's static permittivity (a mean of 9.9), and the two cells are aligned by the potential at the atoms farthest from the cores. A charge counts only where our own test finds its carriers bound to the defect, and not spread through the cell or along a core. A carrier that only a hybrid's own relaxation would trap is missed.", "search": "At the core the learned potential PET-MAD made 62 relaxations, from unlike sites and from random leaps. At each charge of the main search another learned potential relaxed 42 starts. DFT relaxed 31 structures: the lowest of those and some sites picked for their strain or bonding, and at other charges its own lowest and some with a bond opened. The perfect crystal was searched likewise, with 3 in DFT.", "known_errors": "This kind of calculation missed its small check against measurements. In Si, r²SCAN binds neutral O 44% and neutral B 90% more strongly than measured, and neutral Au 53% more weakly, though measurements average over sites. A weaker check of sites, mostly against images of nitride alloys, passed with 9 of 10: in eight cases in GaN, AlN and diamond (four from one experiment) r²SCAN puts the solute on the observed side of the core, as its size alone would, and in GaN it picks the dislocation that gathers more Al, but not the one that gathers more Mg. Binding energies in other hosts, and the charge levels, are unchecked. In 15 repeats, a cell with 1.8 times the atoms changed r²SCAN's binding by 0.025 eV (3%) on average, and by up to 0.08 eV (20%) for a charged dopant in GaAs. In 5, a longer line changed it by 0.016 eV (1%) on average. In 29 random cases, two searches from different seeds, one twice as wide and neither with exchanges of atoms, gave main values within 0.05 eV in 25. For a vacancy and an interstitial in SiC they differed by 0.6 and 0.7 eV (19 and 66%). In 6 cases the energy at some charge differed by over 0.1 eV, so the other charges and the levels are less sure. On 67 bindings in 14 semiconductors, r²SCAN in VASP differed by 0.024 eV (2%) on average, and at most by 0.18 eV (43%), for Cu in InP. That leaves out five in which VASP ended in another spin state, and those in which it gave no value. In 58 tests of r²SCAN, PBEsol and RPBE on small cells, these settings gave forces within 0.5% of those at 600 eV with the default cores.", "charge": {"at_the_core": 1, "in_the_perfect_crystal": 1}, "binding_energy_eV": {"r²SCAN": 0.79, "HSE06": 0.8, "dielectric-dependent r²SCAN hybrid": 0.88}, "agreement": "All find attraction. They span 0.09 eV, or 11% of their mean size.", "by_charge": {"+2": {"r²SCAN at the core": "leaves holes in a band", "r²SCAN in the perfect crystal": "not calculated"}, "+1": {"r²SCAN at the core": "3 N + 1 Ga at 1.86–2.30 Å, 0.0 μB", "r²SCAN in the perfect crystal": "4 N at 1.88–1.89 Å, 0.0 μB", "binding_eV": {"r²SCAN": 0.79, "HSE06": 0.8}}, "0": {"r²SCAN at the core": "3 N + 1 Ga at 1.89–2.30 Å, 1.0 μB", "r²SCAN in the perfect crystal": "leaves electrons in a band"}, "−1": {"r²SCAN at the core": "3 N + 1 Ga at 1.85–2.31 Å, 0.0 μB", "r²SCAN in the perfect crystal": "leaves electrons in a band"}, "−2": {"r²SCAN at the core": "3 N at 1.81–2.00 Å, 1.0 μB, but not stable while the clean core is neutral, so the core itself may hold these carriers", "r²SCAN in the perfect crystal": "not calculated"}, "−3": {"r²SCAN at the core": "3 N at 1.81–2.00 Å, 0.0 μB, but not stable while the clean core is neutral, so the core itself may hold these carriers", "r²SCAN in the perfect crystal": "not calculated"}}, "charge_levels": {"about": "Transitions between the charges that count, in eV above the perfect crystal's valence edge, so with no shallow, hydrogen-like ones. HSE06 has only the charges that r²SCAN makes stable, or nearly so, in or near its gap, at the core or in the crystal. The core's are given only within the window in which the clean core stays neutral, as judged by the clean array's bands and by opening a bond to trap two carriers, with like trials of one.", "r²SCAN": {"crystal's_gap": 2.37, "in_the_perfect_crystal": "none found", "window": [1.02, 2.25], "at_the_core": {"+1/−1": 2.18}, "binding_eV_with_the_Fermi_level_at_the_window's_ends": [0.79, 0.92]}, "HSE06": {"crystal's_gap": 3.21, "in_the_perfect_crystal": "none found", "window": [1.36, 3.07], "at_the_core": {"+1/−1": 2.8}, "binding_eV_with_the_Fermi_level_at_the_window's_ends": [0.8, 1.33]}}, "by_place": {"about": "r²SCAN's binding at each unlike place that it relaxed, with the charge +1 there and in the perfect crystal.", "columns": ["x from the core's middle (Å)", "y", "the clean site's volume (% over the crystal's)", "nearest atoms", "binding (eV)"], "rows": [[0.2, -0.9, 9.0, "3 N + 1 Ga at 1.86–2.30 Å", 0.79], [-1.4, 0.3, 7.6, "3 N + 1 Ga at 1.84–2.27 Å", 0.53], [1.9, -3.5, -3.5, "4 N at 1.84–1.88 Å", 0.27], [1.9, 0.3, -2.9, "4 N at 1.81–2.03 Å", 0.07], [-10.8, -8.9, 0.0, "4 N at 1.88–1.89 Å", 0.03, "between the dislocations"]]}, "structures_in_r²SCAN": {"about": "Of the main states. Atoms are given in Å from the guest, with z along the line, and at the core y normal to {1-100}. The crystal's nearest neighbours are 1.95 Å apart. A Löwdin charge depends on its basis, and suits only a comparison of the two places.", "clean_core": {"period_ang": 5.18, "in_5.18_ang_of_line": {"rings_of_3_4_5_or_7_atoms": {"4": 2, "7": 12}, "atoms_without_their_four_usual_neighbours": {"Ga bonded to 1 Ga and 3 N": 2, "N bonded to 3 Ga and 1 N": 2}}, "shortest_and_longest_bonds_ang": {"Ga–N": [1.88, 2.18], "Ga–Ga": [2.25, 2.25], "N–N": [1.48, 1.48]}, "least_and_greatest_bond_angle_deg": [73, 135]}, "at_the_core": {"ang_from_the_core's_middle": 0.9, "clean_site's_Voronoi_volume_percent_over_the_crystal's": 9.0, "clean_site's_neighbours": {"Ga": 1, "N": 3}, "electron's_potential_energy_at_the_clean_site_over_the_far_atoms'_eV": 0.29, "nearest_atoms": "3 N + 1 Ga at 1.86–2.30 Å", "ang_off_its_site": 0.1, "host_atoms_that_moved_over_0.3_bonds": 0, "Lowdin_charge_e": 0.84, "moment_added_to_the_cell_muB": 0.0, "charge_correction_eV": 0.05, "atoms": ["Ge 0.00 0.00 0.00", "N 1.55 0.92 0.47", "N 0.22 -1.76 -0.57", "N -0.19 0.41 -1.96", "Ga -1.70 1.26 0.90", "Ga 1.74 1.23 -1.41", "N -1.47 1.08 -2.31", "Ga 0.03 -1.52 -2.54", "Ga -1.53 -2.53 -0.34", "Ga 0.06 -1.49 2.69", "Ga 1.71 -2.59 0.35", "N -0.12 0.45 3.17", "N -1.43 -2.44 1.62", "N -3.27 0.24 0.67", "Ga 3.18 0.18 1.02", "N -1.42 1.09 2.84", "Ga -3.14 0.29 -1.29", "N -1.69 2.96 -0.21"]}, "in_the_perfect_crystal": {"nearest_atoms": "4 N at 1.88–1.89 Å", "ang_off_its_site": 0.0, "host_atoms_that_moved_over_0.3_bonds": 0, "Lowdin_charge_e": 1.26, "moment_added_to_the_cell_muB": 0.0, "charge_correction_eV": 0.06, "atoms": ["Ge 0.00 0.00 0.00", "N 1.54 -0.89 -0.62", "N 0.00 1.77 -0.62", "N -1.54 -0.89 -0.62", "N 0.00 0.00 1.89", "Ga -1.61 -0.93 2.59", "Ga 0.00 1.86 2.59", "Ga 1.61 -0.93 2.59", "Ga 1.59 -0.92 -2.61", "Ga 0.00 1.84 -2.61", "Ga -1.59 -0.92 -2.61", "Ga 1.59 -2.78 0.01", "Ga 3.20 0.02 0.01", "Ga -1.61 2.76 0.01", "Ga 1.61 2.76 0.01", "Ga -3.20 0.02 0.01", "Ga -1.59 -2.78 0.01", "N 0.00 0.00 -3.24"]}}, "run_times": ["r²SCAN relaxation of the host alone in the dipole's cell, with a search for lower electronic states, in our DFT code (672 atoms): 733 s on 32 vCPUs (AMD EPYC).", "a search of a defect's sites and shapes, with the learned potential PET-MAD, 2 runs (672 atoms): 202 to 262 s each on 16 vCPUs (AMD EPYC, Intel Xeon).", "r²SCAN relaxation of the defect in the dipole's cell, with a search for lower electronic states, in our DFT code, 16 runs (672 atoms): 1,026 to 6,051 s each on 32 vCPUs (AMD EPYC, Intel Xeon).", "relaxations with a learned potential, and not DFT, 9 runs (672 atoms): 5 to 26 s each on one shared H100.", "r²SCAN relaxation of the defect in the dipole's cell, with a search for lower electronic states, in our DFT code, 15 runs (672 atoms): 39 to 158 s each on one H100.", "r²SCAN relaxation of the host after the guest has left, in the dipole's cell, with a search for lower electronic states, in our DFT code, 2 runs (672 atoms): 48 to 51 s each on one H100.", "r²SCAN relaxation of the host after the guest has left, in the dipole's cell, with a search for lower electronic states, in our DFT code (672 atoms): 1,832 s on 32 vCPUs (Intel Xeon).", "HSE06 single point of the defect in the dipole's cell, with a search for lower electronic states, in our DFT code, 2 runs (672 atoms): 78 to 118 s each on one H200.", "HSE06 single point of the host alone in the dipole's cell, with a search for lower electronic states, in our DFT code (672 atoms): 83 s on one H200.", "HSE06 single point of the defect in the dipole's cell, with a search for lower electronic states, in our DFT code (672 atoms): 86 s on one H100.", "r²SCAN relaxation of carriers that the clean core traps, in the dipole's cell, with a search for lower electronic states, in our DFT code, 8 runs (672 atoms): 875 to 9,835 s each on 32 vCPUs (AMD EPYC, AMD EPYC 9755, Intel Xeon).", "HSE06 single point of carriers that the clean core traps, in the dipole's cell, with a search for lower electronic states, in our DFT code (672 atoms): 83 s on one H200.", "HSE06 single point of carriers that the clean core traps, in the dipole's cell, with a search for lower electronic states, in our DFT code, which lacked memory, which ended unfinished, 2 runs: 1,740 to 2,451 s each on 60 vCPUs (AMD EPYC).", "HSE06 single point of carriers that the clean core traps, in the dipole's cell, with a search for lower electronic states, in our DFT code, 2 runs (672 atoms): 4,085 to 4,305 s each on 32 vCPUs (Intel Xeon).", "dielectric-dependent r²SCAN hybrid single point of the defect in the dipole's cell, with a search for lower electronic states, in our DFT code (672 atoms): 100 s on one H200.", "dielectric-dependent r²SCAN hybrid single point of the host alone in the dipole's cell, with a search for lower electronic states, in our DFT code (672 atoms): 111 s on one H100.", "r²SCAN relaxation of the host alone in the perfect supercell, with a search for lower electronic states, in our DFT code (672 atoms): 531 s on 32 vCPUs (AMD EPYC).", "r²SCAN relaxation of the defect in the perfect supercell, with a search for lower electronic states, in our DFT code, 3 runs (672 atoms): 863 to 1,218 s each on 32 vCPUs (AMD EPYC).", "HSE06 single point of the defect in the perfect supercell, with a search for lower electronic states, in our DFT code (672 atoms): 81 s on one H200.", "HSE06 single point of the host alone in the perfect supercell, with a search for lower electronic states, in our DFT code (672 atoms): 81 s on one H100.", "dielectric-dependent r²SCAN hybrid single point of the defect in the perfect supercell, with a search for lower electronic states, in our DFT code (672 atoms): 115 s on one H100.", "dielectric-dependent r²SCAN hybrid single point of the host alone in the perfect supercell, with a search for lower electronic states, in our DFT code (672 atoms): 99 s on one H200."]}